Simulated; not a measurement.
{"material": "amorphous SiO₂/largely crystalline HfO₂ with an oxide layer of 75% Ce and 25% Lu", "family": "dipole layers between amorphous silica and largely crystalline hafnia", "design": {"dopant": "Lu", "codopant": "Ce", "share": 75}, "added_cations_1e14_per_cm2": {"Ce": 5.44, "Lu": 1.81}, "method": "Learned potentials made this structure. NEP89 quenched the two films, and PET-MAD relaxed them, and then, with every mass set to 25 u, melted the middle of the stack at 5000 K, held it at 3200 K for 4.5 ps, cooled it to 1400 K in 9 ps and then to 100 K, and relaxed it. r²SCAN at 500 eV (PAW, Γ point, dipole correction) then relaxed it for up to 12 steps, towards 0.12 eV/Å. Atoms tagged 0 stayed where the potentials put them, and those tagged 2 moved as one body. The undoped stacks' and crystalline oxides' values were calculated beforehand in the DFT code, with the same PAW files. A threshold shift is the vacuum step of a blank, which is the same stack with a layer of HfO₂, less this stack's.", "check_against_measurements": "This method missed its check: for six elements, differences between mean shifts were 0.32 V off, where 0.25 was allowed and predicting no change gives 0.44. That supports a large change's direction, and not its size. The other quantities are unchecked. No measured shift was compared for Ce. No measured shift was compared for Lu.", "limits": "There is no silicon channel, gate metal or fixed charge, and the layer was put at the interface by hand. The potentials have no explicit long-range electrostatics. PET-MAD's energies favour large dipoles more than r²SCAN's do, so it probably exaggerates differences between layers. The slab's free faces can set its gap. The melt's height is fixed by an assumed volume for each oxide, which the added thickness mostly repeats.", "note": "This is one small glass. Its step scatters from glass to glass by 0.6 to 1.2 V, depending on the layer, so only the mean of many is a prediction. A state's shares are as the DFT code divides it among the atoms, and another division would give other shares.", "zero_of_the_shifts": "The blank only adds HfO₂ to HfO₂, which should shift nothing, yet its vacuum step lies 0.26 ± 0.05 V from that of the stack with no layer, for an unknown cause. So the zero of these shifts is unsure by about that much, and those from the blank were mostly more negative than the measured ones.", "threshold_shift_of_all_cells_V": {"mean": -0.427, "standard_error": 0.062, "cells": 127, "mean_from_the_stack_with_no_layer": -0.159}, "r2SCAN": {"vacuum_step_hafnia_less_silica_eV": -1.703, "slab_gap_eV": 0.872, "highest_filled_state_shares": {"O": 0.91, "Si": 0.03, "Hf": 0.0, "Ce": 0.06, "Lu": 0.0}, "lowest_empty_state_shares": {"O": 0.04, "Si": 0.0, "Hf": 0.0, "Ce": 0.96, "Lu": 0.0}, "threshold_shift_V": 0.558, "largest_force_left_eV_per_angstrom": 0.113, "dopants": {"Ce": {"effective_coordination_number": 4.95, "oxygen_bond_angstrom": 2.229, "share_of_its_oxygens_on_Si": 0.65, "share_of_its_oxygens_on_Hf": 0.45}, "Lu": {"effective_coordination_number": 5.55, "oxygen_bond_angstrom": 2.225, "share_of_its_oxygens_on_Si": 0.75, "share_of_its_oxygens_on_Hf": 0.5}}, "Si_O_Si_bridges": 35, "oxygens_on_one_Si": 27, "O_O_bonds": 0}, "structure_from_the_learned_potentials": {"cell_angstrom": [10.5, 10.5, 30.0], "elements": "O O O O O O O O O Si O O Si Si O Si Si Si O O O O O O O Si O O O O O Si O O O O O O O O O O Si Si Si O Si O O O Si O O O Si Si O O Si Si Si O Si O Si Si O O Si O Si Si O Hf O O Hf Hf Hf O O Hf Hf O O O O Hf O O O O Hf Hf Hf Hf Hf O O O O Hf Hf O O O Hf O Hf O O O Hf Hf O O Hf O O Hf O Hf O O O Hf Hf O O O O O O Hf O O O O O O O O O O Ce O O O O O Ce O O Ce O O O Lu Ce Ce O Ce O Lu O O O", "tags": "01101110110101000101001000100111001000011100110111111101000100000100111121112212122111121122111111222112222212221121222222121221111122122212111111111111111111111111111", "positions_angstrom": [[2.528, 2.356, 8.041], [4.06, 9.1, 9.364], [9.979, 0.864, 10.693], [9.384, 2.866, 5.768], [4.945, 1.256, 13.907], [10.323, 2.957, 12.826], [7.79, 7.868, 12.737], [5.701, 1.542, 8.426], [0.696, 9.352, 12.572], [2.473, 8.681, 9.644], [9.777, 0.232, 6.038], [7.58, 2.253, 13.813], [1.121, 2.605, 8.815], [6.753, 9.29, 15.717], [4.651, 5.591, 5.498], [5.046, 5.304, 8.652], [5.757, 1.38, 6.813], [8.883, 0.132, 9.741], [10.267, 6.33, 7.854], [7.482, 3.198, 10.824], [6.161, 8.542, 8.156], [0.676, 4.146, 8.658], [4.954, 5.885, 14.579], [8.3, 8.687, 6.486], [2.06, 7.514, 8.639], [2.782, 2.344, 6.422], [2.85, 8.428, 13.821], [6.246, 7.569, 5.713], [6.214, 5.723, 7.621], [2.453, 8.065, 11.147], [1.894, 10.152, 9.41], [0.352, 5.752, 14.963], [2.756, 3.814, 5.734], [6.211, 10.37, 6.339], [7.755, 1.224, 9.399], [10.495, 1.789, 7.973], [9.468, 9.701, 8.492], [2.093, 6.323, 6.329], [4.251, 1.66, 6.2], [5.348, 1.692, 10.817], [1.672, 2.27, 10.317], [8.346, 9.444, 10.732], [6.706, 8.83, 6.659], [8.045, 3.649, 6.354], [3.682, 1.918, 14.659], [7.654, 6.014, 15.912], [3.29, 5.213, 6.317], [2.968, 9.203, 16.805], [2.897, 0.03, 11.936], [4.879, 6.608, 9.598], [6.746, 3.582, 18.463], [5.594, 3.915, 9.343], [6.931, 9.071, 17.303], [7.426, 5.038, 13.483], [1.117, 7.121, 7.368], [6.562, 1.026, 13.868], [1.428, 1.684, 5.773], [7.371, 4.934, 5.526], [9.78, 4.975, 8.62], [4.67, 4.426, 15.277], [6.162, 5.963, 6.015], [6.855, 2.518, 6.378], [9.676, 9.382, 6.922], [8.59, 4.231, 7.794], [10.389, 1.69, 6.342], [5.371, 8.147, 9.504], [3.717, 4.89, 7.847], [0.492, 8.458, 6.676], [7.226, 9.09, 11.804], [9.322, 5.27, 10.124], [6.466, 2.395, 9.764], [2.309, 9.061, 12.435], [3.487, 9.114, 24.502], [6.828, 6.755, 14.279], [7.162, 2.795, 19.92], [8.134, 3.362, 17.581], [1.738, 2.713, 24.071], [1.739, 7.962, 24.069], [10.415, 3.952, 17.969], [6.99, 6.673, 24.438], [3.526, 5.66, 20.701], [3.487, 5.298, 22.971], [5.238, 7.962, 24.07], [10.308, 8.955, 17.572], [0.019, 10.235, 14.994], [5.146, 0.088, 18.81], [6.984, 5.657, 20.901], [10.492, 0.049, 22.971], [5.968, 3.668, 15.778], [10.134, 6.003, 13.525], [10.486, 3.864, 24.495], [5.237, 9.429, 22.682], [1.748, 1.49, 20.341], [5.101, 1.552, 20.158], [5.276, 6.325, 19.891], [0.221, 9.324, 19.417], [6.909, 9.496, 19.265], [5.306, 2.744, 18.373], [10.489, 6.674, 24.438], [3.49, 1.424, 24.444], [1.739, 4.178, 22.68], [8.836, 6.314, 20.383], [3.227, 3.223, 17.7], [8.741, 9.433, 22.678], [1.741, 1.451, 22.49], [8.742, 6.704, 22.484], [8.738, 2.711, 24.064], [10.489, 9.116, 24.496], [8.759, 1.557, 20.362], [6.986, 3.862, 24.491], [5.235, 1.45, 22.484], [6.99, 1.423, 24.435], [3.688, 9.005, 18.702], [1.626, 6.269, 20.209], [5.238, 6.701, 22.486], [1.589, 4.912, 18.632], [5.237, 2.712, 24.065], [8.738, 4.181, 22.677], [8.744, 1.453, 22.482], [10.488, 5.298, 22.97], [1.741, 6.7, 22.486], [6.989, 0.046, 22.969], [0.047, 0.312, 20.908], [3.488, 3.865, 24.497], [8.075, 8.474, 15.145], [6.988, 5.298, 22.969], [3.488, 0.047, 22.975], [2.092, 8.179, 19.585], [1.72, 0.182, 18.822], [10.185, 4.554, 15.917], [1.963, 5.837, 15.02], [3.237, 2.685, 19.723], [1.741, 9.426, 22.678], [8.74, 7.964, 24.066], [6.248, 5.115, 18.571], [3.488, 6.673, 24.441], [10.489, 1.423, 24.441], [5.236, 4.179, 22.675], [7.988, 7.803, 19.331], [6.989, 9.114, 24.495], [10.393, 7.666, 20.447], [10.354, 2.604, 19.641], [4.208, 7.19, 18.108], [0.018, 5.212, 20.912], [0.728, 1.237, 12.306], [1.313, 2.593, 17.293], [10.461, 7.224, 15.648], [9.416, 5.673, 18.523], [3.625, 1.775, 16.317], [3.79, 4.77, 16.631], [1.377, 0.33, 16.243], [5.387, 8.323, 19.995], [6.806, 0.326, 15.346], [3.389, 7.319, 15.627], [6.854, 10.347, 12.758], [5.575, 8.341, 15.122], [8.77, 0.002, 19.156], [7.945, 3.797, 15.301], [8.831, 7.388, 17.133], [8.786, 4.254, 11.947], [6.862, 0.378, 20.828], [3.623, 0.987, 9.992], [2.236, 1.275, 14.283], [9.849, 8.294, 13.825], [3.469, 0.377, 20.841], [5.964, 8.533, 10.949], [3.75, 3.506, 14.307]]}, "structure_after_r2SCAN": {"cell_angstrom": [10.5, 10.5, 30.0], "elements": "O O O O O O O O O Si O O Si Si O Si Si Si O O O O O O O Si O O O O O Si O O O O O O O O O O Si Si Si O Si O O O Si O O O Si Si O O Si Si Si O Si O Si Si O O Si O Si Si O Hf O O Hf Hf Hf O O Hf Hf O O O O Hf O O O O Hf Hf Hf Hf Hf O O O O Hf Hf O O O Hf O Hf O O O Hf Hf O O Hf O O Hf O Hf O O O Hf Hf O O O O O O Hf O O O O O O O O O O Ce O O O O O Ce O O Ce O O O Lu Ce Ce O Ce O Lu O O O", "tags": "01101110110101000101001000100111001000011100110111111101000100000100111121112212122111121122111111222112222212221121222222121221111122122212111111111111111111111111111", "positions_angstrom": [[2.528, 2.356, 8.041], [4.02, 9.118, 9.31], [9.981, 0.967, 10.59], [9.384, 2.866, 5.768], [4.775, 1.418, 13.833], [10.194, 3.085, 12.794], [7.653, 7.999, 12.682], [5.701, 1.542, 8.426], [0.572, 9.472, 12.47], [2.434, 8.727, 9.601], [9.777, 0.232, 6.038], [7.409, 2.407, 13.757], [1.121, 2.605, 8.815], [6.542, 9.445, 15.616], [4.651, 5.591, 5.498], [5.046, 5.304, 8.652], [5.757, 1.38, 6.813], [8.887, 0.19, 9.691], [10.267, 6.33, 7.854], [7.485, 3.235, 10.765], [6.161, 8.542, 8.156], [0.676, 4.146, 8.658], [4.74, 6.059, 14.453], [8.3, 8.687, 6.486], [2.06, 7.514, 8.639], [2.782, 2.344, 6.422], [2.65, 8.572, 13.807], [6.246, 7.569, 5.713], [6.214, 5.723, 7.621], [2.39, 8.151, 11.124], [1.869, 10.2, 9.346], [0.157, 5.941, 14.889], [2.756, 3.814, 5.734], [6.211, 10.37, 6.339], [7.768, 1.281, 9.325], [10.495, 1.789, 7.973], [9.468, 9.701, 8.492], [2.093, 6.323, 6.329], [4.251, 1.66, 6.2], [5.37, 1.695, 10.807], [1.688, 2.312, 10.317], [8.315, 9.586, 10.766], [6.706, 8.83, 6.659], [8.045, 3.649, 6.354], [3.513, 2.083, 14.586], [7.408, 6.193, 15.836], [3.29, 5.213, 6.317], [2.725, 9.432, 16.716], [2.83, 0.107, 11.906], [4.883, 6.618, 9.603], [6.473, 3.795, 18.371], [5.576, 3.914, 9.339], [6.673, 9.208, 17.201], [7.262, 5.198, 13.421], [1.117, 7.121, 7.368], [6.392, 1.182, 13.802], [1.428, 1.684, 5.773], [7.371, 4.934, 5.526], [9.78, 4.975, 8.62], [4.442, 4.606, 15.147], [6.162, 5.963, 6.015], [6.855, 2.518, 6.378], [9.676, 9.382, 6.922], [8.59, 4.231, 7.794], [10.389, 1.69, 6.342], [5.329, 8.169, 9.471], [3.717, 4.89, 7.847], [0.492, 8.458, 6.676], [7.125, 9.242, 11.76], [9.311, 5.33, 10.106], [6.467, 2.415, 9.738], [2.179, 9.17, 12.38], [3.201, 9.344, 24.367], [6.625, 6.895, 14.18], [6.893, 3.026, 19.83], [7.855, 3.546, 17.49], [1.452, 2.943, 23.936], [1.452, 8.192, 23.934], [10.187, 4.152, 17.877], [6.704, 6.903, 24.303], [3.247, 5.877, 20.58], [3.201, 5.528, 22.836], [4.952, 8.191, 23.935], [10.063, 9.174, 17.449], [-0.182, 10.415, 14.846], [4.884, 0.305, 18.68], [6.691, 5.866, 20.776], [10.205, 0.278, 22.836], [5.728, 3.828, 15.643], [9.97, 6.182, 13.439], [10.2, 4.094, 24.36], [4.951, 9.658, 22.547], [1.466, 1.715, 20.206], [4.824, 1.754, 20.038], [4.996, 6.545, 19.783], [-0.05, 9.543, 19.297], [6.638, 9.695, 19.135], [5.042, 2.95, 18.275], [10.203, 6.904, 24.303], [3.203, 1.654, 24.309], [1.452, 4.408, 22.545], [8.545, 6.513, 20.257], [2.985, 3.443, 17.592], [8.454, 9.662, 22.543], [1.454, 1.681, 22.355], [8.455, 6.933, 22.349], [8.452, 2.941, 23.929], [10.203, 9.346, 24.361], [8.476, 1.762, 20.226], [6.699, 4.092, 24.356], [4.949, 1.679, 22.349], [6.703, 1.652, 24.3], [3.404, 9.252, 18.619], [1.35, 6.506, 20.1], [4.952, 6.93, 22.351], [1.325, 5.15, 18.499], [4.95, 2.942, 23.93], [8.451, 4.411, 22.542], [8.458, 1.682, 22.347], [10.201, 5.527, 22.834], [1.454, 6.93, 22.351], [6.702, 0.276, 22.834], [-0.235, 0.526, 20.774], [3.202, 4.095, 24.362], [7.882, 8.653, 15.07], [6.701, 5.528, 22.834], [3.202, 0.277, 22.84], [1.816, 8.408, 19.495], [1.456, 0.383, 18.7], [9.947, 4.763, 15.83], [1.763, 5.992, 14.963], [2.962, 2.896, 19.614], [1.455, 9.656, 22.543], [8.453, 8.194, 23.931], [5.943, 5.322, 18.453], [3.202, 6.903, 24.306], [10.202, 1.653, 24.306], [4.95, 4.409, 22.54], [7.711, 8.006, 19.225], [6.702, 9.344, 24.36], [10.11, 7.864, 20.28], [10.088, 2.809, 19.528], [3.9, 7.414, 17.991], [-0.255, 5.432, 20.781], [0.673, 1.381, 12.244], [1.074, 2.781, 17.2], [10.278, 7.416, 15.565], [9.115, 5.848, 18.411], [3.419, 1.994, 16.239], [3.577, 4.971, 16.504], [1.153, 0.497, 16.141], [5.098, 8.541, 19.867], [6.607, 0.492, 15.288], [3.208, 7.479, 15.605], [6.715, 10.479, 12.722], [5.367, 8.508, 15.01], [8.494, 0.208, 19.016], [7.717, 3.964, 15.234], [8.606, 7.565, 17.036], [8.7, 4.386, 11.918], [6.593, 0.588, 20.694], [3.631, 1.014, 9.97], [2.082, 1.407, 14.208], [9.673, 8.459, 13.717], [3.186, 0.577, 20.703], [5.895, 8.66, 10.894], [3.534, 3.663, 14.18]]}, "run_times": ["melt and quench of 2 cells with the learned potential PET-MAD, 64 runs (167 atoms): 2,022 to 11,481 s each on 4 vCPUs (AMD EPYC, Intel Xeon).", "r²SCAN relaxation, 128 runs (167 atoms): 419 to 11,751 s each on 16 vCPUs (AMD EPYC, Intel Xeon).", "HSE06 single point, 4 runs (167 atoms): 603 to 1,278 s each on 16 vCPUs (AMD EPYC, Intel Xeon)."]}